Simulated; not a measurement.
{"formula": "PbNpOsO6", "space_group": "P-31c", "property": "orbital make-up of the electronic states", "method": {"name": "r²SCAN+U (U = 1 eV on Np), with Löwdin's projections of the states", "program": "dft", "known_error": "We haven't tested it with a U on an f shell, and without a U another choice of orbitals often changes a share by 10 to 60% of itself, and typically moves a centre by 0.1 eV, or by 0.3 for an early metal's d and 0.7 for a metal's p."}, "notes": ["The DFT code projects the states on free atoms' orbitals, made orthogonal by Löwdin's method, and our own script averages over energy, so counts and shares are approximate.", "A shell's centre is the mean energy of the middle 80% of its filled states, over all its element's atoms, and its marks are the means around their 10% and 90% points. Its count includes its share of the bonds, so a formally empty shell has one too.", "What a shell has below the lowest energy that is counted, as in the 2s bands of N, O and F, is left out, so its count can be short.", "Energies are from the valence-band top, and states are counted down to −12 eV, or −17 for Pb 6s. A shell may have gaps between its marks, so its centre is a mean and needn't be a level. Weight in a distant band can pull a mark far out, and the centre too.", "The U lowers the filled states of the shell that it acts on and raises the empty ones, so these figures depend on its size.", "In reality the 5f states of Np are much changed by spin–orbit coupling and by correlation, which are left out, so their figures are only a rough guide.", "The shares of the highest filled and the lowest empty state are means over any states that are degenerate with them. Those within 0.3 eV can differ, since a flatter band nearby can outweigh that state.", "The rest of the states lies in shells that aren't named, such as most elements' outer s, or in no orbital, as between the atoms. Most metals' empty p shells aren't projected on, so their neighbours' counts and shares take in part of that weight.", "The d shell of Np is wide enough to take in part of the neighbours' states, so its weight in the filled states can be too high.", "These states are calculated without spin–orbit coupling, which would split Os 5d and Pb 6p.", "The remaining notes are on the crystal's structure and ground state.", "The ground state's moments on neptunium are the spins alone, without the orbital moments that spin–orbit coupling brings. The real moments on neptunium, and their order, may be quite different, or they may vanish.", "With spin–orbit coupling a gap in r²SCAN+U is usually too narrow, so it needn't be nearer the real one than the gap without.", "The magnetic orders were compared without spin–orbit coupling, which is strong on Os, and can change which is lowest.", "r²SCAN+U can choose the wrong magnetic order, or give one to a crystal that really has none."], "caution": "The crystal's structure or ground state is in some doubt; see the notes after the results.", "values": {"filled_shells": {"Pb 6s": {"electrons_per_atom": 1.9, "centre_eV": -6.12, "lower_mark_eV": -8.1, "upper_mark_eV": -1.4}, "Pb 6p": {"electrons_per_atom": 0.8, "centre_eV": -4.21, "lower_mark_eV": -6.4, "upper_mark_eV": -1.1}, "Np 6d": {"electrons_per_atom": 1.5, "centre_eV": -4.67, "lower_mark_eV": -6.9, "upper_mark_eV": -2.3}, "Np 5f": {"electrons_per_atom": 3.6, "centre_eV": -1.77, "lower_mark_eV": -4.2, "upper_mark_eV": -0.4}, "Os 5d": {"electrons_per_atom": 5.2, "centre_eV": -4.41, "lower_mark_eV": -6.5, "upper_mark_eV": -0.2}, "O 2p": {"electrons_per_atom": 4.7, "centre_eV": -3.73, "lower_mark_eV": -6.2, "upper_mark_eV": -1.6}}, "shares_within_0.3_eV_of_the_valence_band_top_percent": {"O 2p": 41, "Os 5d": 40, "Np 5f": 10, "Pb 6p": 2, "Pb 6s": 2, "Np 6d": 2, "the rest": 2}, "shares_within_0.3_eV_of_the_conduction_band_bottom_percent": {"Os 5d": 45, "Np 5f": 27, "O 2p": 20, "Pb 6p": 4, "Np 6d": 2, "the rest": 2}, "shares_of_the_highest_filled_state_percent": {"O 2p": 46, "Os 5d": 34, "Np 5f": 11, "Pb 6s": 3, "Pb 6p": 3, "Np 6d": 1, "the rest": 3}, "shares_of_the_lowest_empty_state_percent": {"Os 5d": 48, "Np 5f": 27, "O 2p": 17, "Pb 6p": 5, "Np 6d": 2, "the rest": 2}}, "structure": {"cell": {"a": 5.503, "c": 10.52}, "sites": [["Pb", "2b", 0, 0, 0], ["Np", "2c", "1/3", "2/3", 0.25], ["Os", "2d", "2/3", "1/3", 0.25], ["O", "12i", 0.0263, 0.3801, 0.6468]], "relaxed_in": "r²SCAN+U (U = 1 eV on Np)", "starting_structure": "a calculated one from the Alexandria database"}, "ground_state": {"method": "r²SCAN+U", "program": "dft", "energy_above_hull_meV_per_atom": 104, "magnetic_order": "antiferromagnetic"}, "notes_on_the_results": {"notes": ["The remaining notes are on the crystal's structure and ground state.", "An order of the f orbitals strains the crystal by up to 0.7% and shifts atoms by up to 0.04 Å, which is averaged out in the structure that is given.", "The electrons with a U may settle in several states, and this is the lowest that a search found in this cell.", "The ground state's band edges weren't searched for again with spin–orbit coupling, so its gap with that may be too wide.", "The crystal has moments on Os, which has no U, and in our tests on such compounds the gap in r²SCAN+U was typically a third of HSE06's."]}, "run_times": {"this_property": ["r²SCAN+U single point with density of states (36 atoms, 45 k-points, 360-point k-mesh for the density of states, spin-polarised): 4.0 min on 16 vCPUs (Intel Xeon)."]}}